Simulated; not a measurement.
{"formula": "C12H15NO2", "space_group": "P2_1", "property": "refractive index and optical absorption", "method": {"name": "r²SCAN+rVV10 by independent particles, moved to HSE06's gap, without excitons, local fields, phonons or spin–orbit coupling", "program": "dft", "known_error": "In our tests on three crystals of molecules or rare-gas atoms the refractive index was 6 to 9% too high, partly because their relaxed cells are denser than the measured ones."}, "notes": ["Local fields, which are strong in a molecule or a molecular ion, would lower the index most along its bonds, and can halve the birefringence, though they hardly changed a carbonate's.", "The onsets rest on HSE06's gap, which is too narrow in such crystals, and leave out excitons, which lower a real edge and so take back much of that error, or reverse it. In our two tests, that gap lay 0.3 and 0.4 eV above the measured edge of absorption.", "Coordinates of k are in the reciprocal axes of the conventional cell.", "The remaining notes are on the crystal's structure and ground state.", "In a crystal of molecules, the gap in r²SCAN+rVV10 was typically 35 to 45% narrower than by G₀W₀ in our tests."], "values": {"refractive_index_at_long_wavelengths": 1.71, "electronic_permittivity": 2.94, "refractive_index_at_589_nm": 1.74, "refractive_index_at_589_nm_by_polarisation": {"along b": 1.61, "at 16° from a": 1.76, "at 24° from c": 1.85}, "birefringence_at_long_wavelengths": 0.215, "birefringence_at_589_nm": 0.24, "abbe_number": 33, "onset_of_direct_absorption_at_1_per_μm_eV": 5.29, "onset_above_band_gap_eV": 0.01, "onset_of_direct_absorption_at_10_per_μm_eV": 5.34, "direct_absorption_at_589_nm_per_μm": 0, "efficiency_of_an_ideal_solar_cell_0.5_μm_thick_by_direct_absorption_percent": 0.0}, "structure": {"cell": {"a": 6.055, "b": 7.269, "c": 11.166, "beta": 97.67}, "sites": [["C", "2a", 0.0077, 0, 0.4981], ["C", "2a", 0.0673, 0.0985, 0.3007], ["C", "2a", 0.0748, 0.5282, 0.6227], ["C", "2a", 0.0618, 0.6195, 0.1692], ["C", "2a", 0.1005, 0.5111, 0.0571], ["C", "2a", 0.2016, 0.6631, 0.8715], ["C", "2a", 0.2279, 0.0418, 0.5418], ["C", "2a", 0.2864, 0.1446, 0.3428], ["C", "2a", 0.2831, 0.6672, 0.2447], ["C", "2a", 0.3662, 0.1156, 0.4641], ["C", "2a", 0.4364, 0.7679, 0.1685], ["C", "2a", 0.4663, 0.6578, 0.0557], ["H", "2a", 0.0305, 0.2455, 0.8581], ["H", "2a", 0.0422, 0.0367, 0.7786], ["H", "2a", 0.0548, 0.9828, 1.0006], ["H", "2a", 0.1006, 0.4409, 0.4422], ["H", "2a", 0.1791, 0.3793, 0.0851], ["H", "2a", 0.2456, 0.4941, 0.6565], ["H", "2a", 0.2551, 0.7502, 0.3228], ["H", "2a", 0.2908, 0.0136, 0.6354], ["H", "2a", 0.3944, 0.1969, 0.2807], ["H", "2a", 0.3635, 0.539, 0.2791], ["H", "2a", 0.3682, 0.904, 0.1428], ["H", "2a", 0.3995, 0.2892, 0.7793], ["H", "2a", 0.4466, 0.029, 0.9174], ["H", "2a", 0.4384, 0.233, 1.0044], ["H", "2a", 0.5378, 0.1502, 0.4968], ["O", "2a", 0.0081, 0.1065, 0.1762], ["O", "2a", 0.3217, 0.7533, 0.8143], ["N", "2a", 0.2505, 0.6107, 0.9876]], "relaxed_in": "r²SCAN+rVV10", "starting_structure": "a measured one from the Crystallography Open Database"}, "ground_state": {"method": "r²SCAN+rVV10", "program": "dft", "energy_above_hull_meV_per_atom": 141, "magnetic_order": "none"}, "notes_on_the_results": {"notes": ["Every transition is moved up by 0.84 eV, which makes the least direct gap 5.29 eV, as in HSE06. That is also its band gap, to within 0.02 eV.", "The transition across r²SCAN+rVV10's least direct gap, at the zone-boundary point k = (0.5, 0, 0), is allowed: its Kane energy 2|p|²/m is 1.23 eV, as a mean over polarisations.", "Some polarisation reaches 1 per μm at 5.29 eV, and at 5.46 eV all of them do, a spread of 0.17 eV. The first polarisation lies at 33° from c and the last along b, 90° apart.", "Up to 12 eV, the mean ε₂, smoothed by 0.1 eV, has peaks of 4.2 at 5.8 eV and 1.8 at 7.2 eV.", "The remaining notes are on the crystal's structure and ground state.", "Its volume ends 9% smaller than in the measured structure from which it began. The calculation leaves out thermal and zero-point expansion."]}, "run_times": {"this_property": ["HSE06 single point with band energies (60 atoms, 12 k-points, bands at 6 k-points): 55 s on 16 vCPUs (Intel Xeon).", "r²SCAN+rVV10 single point with independent-particle optics (60 atoms, 40 k-points, 210 bands, k·p interpolation between the k-points): 35 s on 16 vCPUs (AMD EPYC).", "r²SCAN+rVV10 single point with independent-particle optics (60 atoms, 40 k-points, 1 k-point for the optics, 85 empty bands): 26 s on 16 vCPUs (AMD EPYC).", "Together these used 31 vCPU-minutes."]}}